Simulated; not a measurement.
{"material": "amorphous SiO₂/largely crystalline HfO₂ with an oxide layer of 50% Bi and 50% Ca", "family": "dipole layers between amorphous silica and largely crystalline hafnia", "design": {"dopant": "Ca", "codopant": "Bi", "share": 50}, "added_cations_1e14_per_cm2": {"Bi": 3.63, "Ca": 3.63}, "method": "Learned potentials made this structure. NEP89 quenched the two films, and PET-MAD relaxed them, and then, with every mass set to 25 u, melted the middle of the stack at 5000 K, held it at 3200 K for 4.5 ps, cooled it to 1400 K in 9 ps and then to 100 K, and relaxed it. r²SCAN at 500 eV (PAW, Γ point, dipole correction) then relaxed it for up to 12 steps, towards 0.12 eV/Å. Atoms tagged 0 stayed where the potentials put them, and those tagged 2 moved as one body. The undoped stacks' and crystalline oxides' values were calculated beforehand in the DFT code, with the same PAW files. A threshold shift is the vacuum step of a blank, which is the same stack with a layer of HfO₂, less this stack's.", "check_against_measurements": "This method missed its check: for six elements, differences between mean shifts were 0.32 V off, where 0.25 was allowed and predicting no change gives 0.44. That supports a large change's direction, and not its size. The other quantities are unchecked. No measured shift was compared for Bi. No measured shift was compared for Ca.", "limits": "There is no silicon channel, gate metal or fixed charge, and the layer was put at the interface by hand. The potentials have no explicit long-range electrostatics. PET-MAD's energies favour large dipoles more than r²SCAN's do, so it probably exaggerates differences between layers. The slab's free faces can set its gap. The melt's height is fixed by an assumed volume for each oxide, which the added thickness mostly repeats.", "note": "This is one small glass. Its step scatters from glass to glass by 0.6 to 1.2 V, depending on the layer, so only the mean of many is a prediction. A state's shares are as the DFT code divides it among the atoms, and another division would give other shares.", "zero_of_the_shifts": "The blank only adds HfO₂ to HfO₂, which should shift nothing, yet its vacuum step lies 0.26 ± 0.05 V from that of the stack with no layer, for an unknown cause. So the zero of these shifts is unsure by about that much, and those from the blank were mostly more negative than the measured ones.", "threshold_shift_of_all_cells_V": {"mean": -0.897, "standard_error": 0.081, "cells": 127, "mean_from_the_stack_with_no_layer": -0.626}, "r2SCAN": {"vacuum_step_hafnia_less_silica_eV": -0.42, "slab_gap_eV": 3.379, "highest_filled_state_shares": {"Si": 0.01, "O": 0.88, "Hf": 0.02, "Bi": 0.07, "Ca": 0.01}, "lowest_empty_state_shares": {"Si": 0.0, "O": 0.45, "Hf": 0.12, "Bi": 0.41, "Ca": 0.01}, "threshold_shift_V": -1.12, "largest_force_left_eV_per_angstrom": 0.111, "dopants": {"Bi": {"effective_coordination_number": 3.88, "oxygen_bond_angstrom": 2.225, "share_of_its_oxygens_on_Si": 0.38, "share_of_its_oxygens_on_Hf": 0.62}, "Ca": {"effective_coordination_number": 4.84, "oxygen_bond_angstrom": 2.38, "share_of_its_oxygens_on_Si": 0.74, "share_of_its_oxygens_on_Hf": 0.26}}, "Si_O_Si_bridges": 42, "oxygens_on_one_Si": 12, "O_O_bonds": 0}, "structure_from_the_learned_potentials": {"cell_angstrom": [10.5, 10.5, 30.0], "elements": "Si O Si O O O O Si Si Si O Si Si O O O O O Si O O O Si Si O O Si O O Si Si O Si O O O O O Si O O Si O O O O O Si Si O O O O Si Si O O O O O O Si Si O O O O Si O Si O O O Hf Hf O Hf Hf O Hf Hf O O O O O O O O O Hf Hf Hf O O O O O O O Hf Hf Hf Hf O O O O Hf O O O Hf O O Hf O O O O O Hf O O O O O Hf O O O O Hf O Hf Hf Hf Hf O O O O O Hf Bi Ca O Ca O O O Ca Ca O O O O Bi O O Bi Bi", "tags": "111110010000110110011101010101100001001110000101001011000001110010111011222111211211211111222111121211121212111112122212112122121112111112111221111111111111111111", "positions_angstrom": [[6.376, 7.134, 10.033], [0.813, 8.838, 12.032], [1.694, 4.444, 10.977], [5.215, 6.573, 14.438], [7.479, 0.618, 10.356], [4.228, 0.771, 6.395], [3.615, 0.023, 8.75], [9.928, 6.181, 10.42], [8.544, 1.323, 6.511], [1.654, 8.799, 7.015], [7.317, 7.693, 6.492], [6.32, 3.353, 6.547], [4.005, 5.478, 14.788], [6.932, 3.354, 10.515], [10.498, 6.438, 8.936], [6.758, 6.087, 11.252], [8.929, 4.929, 10.511], [3.289, 8.769, 6.846], [4.272, 9.977, 7.365], [6.249, 8.801, 10.406], [1.753, 3.168, 11.941], [8.688, 9.406, 12.549], [1.027, 1.058, 6.226], [5.751, 2.736, 9.601], [3.034, 5.487, 8.412], [5.204, 1.298, 10.195], [7.544, 6.204, 7.135], [9.296, 7.572, 10.894], [8.376, 9.32, 8.375], [5.164, 8.25, 14.18], [7.564, 4.619, 11.338], [3.107, 3.1, 7.521], [0.102, 6.146, 7.356], [7.594, 2.522, 5.962], [7.888, 10.376, 6.095], [7.747, 4.086, 12.841], [9.104, 5.886, 6.828], [1.35, 9.315, 8.557], [1.539, 1.482, 11.976], [9.764, 10.195, 10.259], [0.658, 5.648, 11.396], [2.081, 4.222, 8.056], [1.308, 1.248, 7.832], [0.946, 4.78, 7.049], [2.177, 1.953, 5.448], [1.801, 2.929, 15.728], [8.712, 1.345, 8.155], [6.09, 10.477, 10.883], [7.343, 9.203, 7.095], [6.665, 4.953, 6.554], [2.671, 1.031, 13.079], [1.139, 9.95, 5.968], [4.283, 8.447, 12.888], [4.002, 5.396, 9.692], [8.544, 0.18, 9.279], [5.803, 9.532, 7.487], [6.145, 2.661, 8.025], [0.892, 7.412, 6.707], [7.179, 6.339, 8.714], [4.813, 4.09, 14.648], [1.412, 3.842, 9.495], [9.87, 9.042, 11.438], [2.012, 0.276, 8.943], [4.918, 3.121, 5.71], [3.059, 5.37, 11.03], [10.025, 1.533, 5.866], [1.807, 0.894, 10.448], [8.346, 8.77, 14.042], [4.649, 3.925, 9.734], [3.613, 2.255, 6.221], [4.823, 6.769, 9.707], [9.103, 9.847, 15.019], [2.027, 9.646, 22.703], [9.033, 7.974, 23.833], [0.294, 5.538, 22.225], [0.093, 6.151, 20.294], [9.06, 2.586, 21.567], [8.92, 2.31, 17.207], [9.042, 4.548, 22.73], [3.519, 5.726, 18.18], [7.279, 0.259, 19.451], [7.284, 6.729, 23.961], [9.205, 4.098, 18.115], [7.28, 3.602, 21.134], [5.531, 1.582, 23.407], [7.525, 6.147, 20.26], [5.503, 9.784, 18.878], [0.306, 5.743, 16.235], [2.121, 9.823, 18.878], [7.305, 1.02, 21.402], [3.774, 0.247, 23.24], [7.275, 0.246, 23.252], [5.53, 7.983, 23.827], [3.875, 7.888, 18.282], [3.805, 3.656, 21.163], [7.221, 1.184, 17.55], [0.354, 1.441, 17.606], [3.786, 9.169, 24.543], [7.224, 8.767, 20.291], [9.034, 1.578, 23.423], [0.249, 0.334, 19.431], [2.318, 2.562, 17.667], [3.9, 0.368, 19.609], [3.794, 5.541, 22.223], [2.165, 1.811, 19.622], [2.033, 1.582, 23.405], [9.0, 1.754, 19.59], [2.022, 7.076, 22.026], [0.15, 5.506, 18.366], [3.79, 1.167, 21.475], [9.065, 9.793, 18.893], [5.53, 1.763, 19.662], [2.056, 2.672, 21.615], [5.544, 4.555, 22.72], [9.363, 2.297, 15.303], [0.273, 0.244, 23.25], [5.524, 7.075, 22.021], [3.783, 6.727, 23.964], [8.952, 7.308, 14.485], [0.279, 9.164, 24.552], [3.487, 5.872, 16.255], [3.296, 9.317, 16.958], [7.273, 9.167, 24.552], [1.692, 6.902, 18.357], [2.043, 4.552, 22.722], [0.284, 6.724, 23.97], [7.048, 3.573, 16.555], [7.299, 5.539, 22.223], [0.291, 3.583, 21.185], [4.534, 8.913, 15.529], [1.854, 4.347, 18.431], [5.532, 9.647, 22.691], [5.561, 2.23, 16.799], [0.335, 8.866, 20.388], [2.151, 7.968, 20.043], [9.053, 7.864, 20.036], [5.507, 2.618, 21.617], [2.03, 7.978, 23.832], [1.596, 9.309, 15.996], [5.317, 1.418, 15.054], [0.286, 1.045, 21.378], [9.036, 7.071, 22.025], [9.027, 9.642, 22.706], [5.39, 7.845, 19.881], [10.186, 7.999, 16.238], [8.474, 1.448, 13.3], [0.118, 1.285, 12.697], [0.678, 0.745, 14.976], [6.742, 8.663, 14.142], [9.254, 7.049, 18.189], [3.839, 9.019, 20.645], [7.006, 5.033, 14.711], [2.466, 7.45, 12.329], [3.708, 0.872, 17.444], [5.969, 0.336, 12.443], [4.193, 3.523, 17.667], [5.575, 6.142, 18.509], [0.838, 4.448, 14.649], [3.657, 6.305, 20.282], [2.623, 5.588, 13.889], [4.615, 1.989, 13.201], [6.986, 4.58, 18.883]]}, "structure_after_r2SCAN": {"cell_angstrom": [10.5, 10.5, 30.0], "elements": "Si O Si O O O O Si Si Si O Si Si O O O O O Si O O O Si Si O O Si O O Si Si O Si O O O O O Si O O Si O O O O O Si Si O O O O Si Si O O O O O O Si Si O O O O Si O Si O O O Hf Hf O Hf Hf O Hf Hf O O O O O O O O O Hf Hf Hf O O O O O O O Hf Hf Hf Hf O O O O Hf O O O Hf O O Hf O O O O O Hf O O O O O Hf O O O O Hf O Hf Hf Hf Hf O O O O O Hf Bi Ca O Ca O O O Ca Ca O O O O Bi O O Bi Bi", "tags": "111110010000110110011101010101100001001110000101001011000001110010111011222111211211211111222111121211121212111112122212112122121112111112111221111111111111111111", "positions_angstrom": [[6.366, 7.124, 10.015], [0.742, 8.958, 12.106], [1.706, 4.455, 10.982], [4.947, 6.375, 14.063], [7.516, 0.607, 10.395], [4.228, 0.771, 6.395], [3.615, 0.023, 8.75], [9.918, 6.186, 10.412], [8.544, 1.323, 6.511], [1.654, 8.799, 7.015], [7.317, 7.693, 6.492], [6.32, 3.353, 6.547], [3.709, 5.292, 14.389], [6.944, 3.339, 10.484], [10.498, 6.438, 8.936], [6.744, 6.08, 11.234], [8.916, 4.937, 10.494], [3.289, 8.769, 6.846], [4.272, 9.977, 7.365], [6.277, 8.789, 10.34], [1.751, 3.143, 11.903], [8.607, 9.446, 12.473], [1.027, 1.058, 6.226], [5.744, 2.721, 9.596], [3.034, 5.487, 8.412], [5.244, 1.255, 10.145], [7.544, 6.204, 7.135], [9.314, 7.588, 10.886], [8.376, 9.32, 8.375], [5.072, 8.054, 13.893], [7.547, 4.62, 11.304], [3.107, 3.1, 7.521], [0.102, 6.146, 7.356], [7.594, 2.522, 5.962], [7.888, 10.376, 6.095], [7.713, 4.044, 12.791], [9.104, 5.886, 6.828], [1.35, 9.315, 8.557], [1.404, 1.482, 11.897], [9.786, 10.188, 10.211], [0.646, 5.648, 11.369], [2.081, 4.222, 8.056], [1.308, 1.248, 7.832], [0.946, 4.78, 7.049], [2.177, 1.953, 5.448], [1.522, 2.68, 15.409], [8.712, 1.345, 8.155], [6.107, 10.433, 10.863], [7.343, 9.203, 7.095], [6.665, 4.953, 6.554], [2.411, 0.921, 13.049], [1.139, 9.95, 5.968], [4.236, 8.407, 12.602], [4.008, 5.386, 9.686], [8.544, 0.18, 9.279], [5.803, 9.532, 7.487], [6.145, 2.661, 8.025], [0.892, 7.412, 6.707], [7.179, 6.339, 8.714], [4.532, 3.923, 14.145], [1.415, 3.853, 9.494], [9.832, 9.076, 11.422], [2.012, 0.276, 8.943], [4.918, 3.121, 5.71], [3.063, 5.378, 11.013], [10.025, 1.533, 5.866], [1.788, 0.909, 10.409], [8.257, 8.651, 13.888], [4.637, 3.903, 9.742], [3.613, 2.255, 6.221], [4.83, 6.754, 9.661], [8.939, 9.624, 15.013], [1.766, 9.299, 22.31], [8.772, 7.627, 23.44], [0.033, 5.191, 21.832], [-0.144, 5.841, 19.912], [8.809, 2.246, 21.191], [8.685, 1.957, 16.872], [8.782, 4.201, 22.337], [3.256, 5.362, 17.814], [7.042, -0.122, 19.066], [7.023, 6.382, 23.568], [8.928, 3.741, 17.793], [7.026, 3.25, 20.76], [5.27, 1.235, 23.014], [7.276, 5.814, 19.888], [5.214, 9.455, 18.488], [-0.007, 5.405, 15.91], [1.859, 9.465, 18.479], [6.989, 0.678, 20.998], [3.513, -0.1, 22.847], [7.014, -0.101, 22.858], [5.27, 7.636, 23.433], [3.603, 7.542, 17.927], [3.546, 3.313, 20.767], [7.045, 0.772, 17.181], [0.102, 1.078, 17.221], [3.525, 8.822, 24.15], [6.948, 8.422, 19.891], [8.773, 1.231, 23.03], [0.0, -0.02, 19.067], [2.031, 2.251, 17.31], [3.596, 0.006, 19.252], [3.533, 5.194, 21.83], [1.874, 1.448, 19.266], [1.772, 1.235, 23.012], [8.751, 1.381, 19.22], [1.761, 6.728, 21.633], [-0.138, 5.165, 17.996], [3.57, 0.842, 21.082], [8.818, 9.423, 18.519], [5.264, 1.458, 19.146], [1.792, 2.337, 21.235], [5.283, 4.208, 22.327], [9.152, 2.172, 14.985], [0.012, -0.103, 22.857], [5.263, 6.728, 21.628], [3.522, 6.38, 23.571], [9.011, 7.216, 14.152], [0.018, 8.817, 24.158], [3.304, 5.6, 15.904], [3.111, 9.0, 16.604], [7.012, 8.82, 24.159], [1.415, 6.567, 17.949], [1.782, 4.205, 22.329], [0.023, 6.376, 23.577], [6.705, 3.226, 16.328], [7.038, 5.192, 21.83], [0.029, 3.247, 20.789], [4.463, 8.674, 15.264], [1.557, 4.009, 18.085], [5.272, 9.3, 22.298], [5.286, 1.812, 16.766], [0.081, 8.539, 20.013], [1.872, 7.607, 19.65], [8.788, 7.517, 19.653], [5.253, 2.28, 21.233], [1.769, 7.631, 23.439], [1.501, 8.966, 15.511], [4.952, 1.224, 14.955], [0.022, 0.71, 21.002], [8.776, 6.724, 21.632], [8.766, 9.295, 22.313], [5.111, 7.508, 19.491], [10.077, 7.758, 15.985], [8.24, 1.533, 12.919], [-0.082, 1.369, 12.469], [0.474, 0.466, 14.65], [6.676, 8.345, 13.917], [8.948, 6.684, 17.825], [3.556, 8.676, 20.276], [6.664, 4.776, 14.61], [2.304, 7.463, 12.328], [3.412, 0.564, 17.126], [5.992, 0.274, 12.415], [3.9, 3.238, 17.367], [5.328, 5.812, 18.122], [0.46, 4.133, 14.321], [3.393, 5.954, 19.889], [2.293, 5.45, 13.601], [4.389, 1.838, 13.108], [6.722, 4.25, 18.531]]}, "run_times": ["melt and quench of 2 cells with the learned potential PET-MAD, 64 runs (162 atoms): 3,067 to 6,773 s each on 4 vCPUs (AMD EPYC, Intel Xeon).", "r²SCAN relaxation, 128 runs (162 atoms): 112 to 903 s each on 16 vCPUs (AMD EPYC, Intel Xeon).", "HSE06 single point, 4 runs (162 atoms): 463 to 796 s each on 16 vCPUs (AMD EPYC)."]}